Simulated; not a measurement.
{"formula": "Sr5ZnGa4", "space_group": "P4/mmm", "property": "relaxed structure and formation energy", "method": {"name": "r²SCAN", "program": "dft", "known_error": "On alloys and other crystals with few anions or none in our tests, it missed measured formation enthalpies by 0.05 eV per atom and volumes by 1.5% on average. Its competing phases and elements may have used any of our builds. Put on one zero, their energies agreed within 0.13 meV per atom in nine of ten, but about one magnetic run in fifty ended in another state."}, "notes": ["A learned potential took the relaxation's first steps, and DFT finished it. No distortion of lower symmetry was looked for, except any that an order of spins or orbitals brings, so the crystal may be unstable against one.", "The hull is built from a list of measured and predicted phases of these elements, in the same method. Most of those were relaxed by a learned potential and then loosely by DFT, which in a few left the potential's cell as it was.", "The states at the Fermi level are averaged over about 0.1 eV.", "A label such as Sr1 counts that element's sites, in the structure's order.", "The formation energy is relative to fcc Sr (ferromagnetic in r²SCAN, unlike the real metal; the moments lower that metal by about 8 meV per Sr atom), hcp Zn and α-Ga.", "Our list of phases has no other structure of this formula, so none was compared."], "values": {"formation_energy_eV_per_atom": -0.347, "energy_above_hull_meV_per_atom": 102, "cohesive_energy_eV_per_atom": 2.53, "band_gap_eV": 0.0, "states_at_fermi_level_per_eV_per_atom": 0.55, "unenhanced_sommerfeld_coefficient_mJ_per_K2_per_mol_of_atoms": 1.3, "density_g_per_cm3": 4.44, "volume_Å3_per_atom": 29.25, "magnetic_order": "none", "dimensions_of_bonding": 3, "is_polar": false, "nearest_neighbours_Å": {"Sr–Ga": 3.35, "Sr–Zn": 3.38}, "neighbours": {"Sr1": "8 Ga at 3.37 Å and 6 Sr (2 at 3.87 and 4 at 3.88 Å)", "Sr2": "8 Ga at 3.35 Å and 6 Sr (1 at 3.86, 1 at 3.87 and 4 at 3.88 Å)", "Sr3": "4 Ga at 3.36 Å, 4 Zn at 3.38 Å and 6 Sr (1 at 3.86, 4 at 3.88 and 1 at 3.93 Å)", "Zn": "8 Sr at 3.38 Å", "Ga1": "8 Sr (4 at 3.35 and 4 at 3.37 Å)", "Ga2": "8 Sr (4 at 3.35 and 4 at 3.36 Å)"}, "shortest_distances_of_other_pairs_Å": {"Ga–Ga": 3.83, "Zn–Zn": 3.88, "Zn–Ga": 3.9}, "lowest_mixture_of_other_formulas": [{"formula": "Sr8Ga7", "space_group": "P2_13", "share_of_atoms": 0.833, "formation_energy_eV_per_atom": -0.481, "structure_is_from": "the Materials Project"}, {"formula": "SrZn2", "space_group": "Imma", "share_of_atoms": 0.1, "formation_energy_eV_per_atom": -0.246, "structure_is_from": "the Materials Project"}, {"formula": "Sr2Zn3Ga", "space_group": "Cm", "share_of_atoms": 0.067, "formation_energy_eV_per_atom": -0.337, "structure_is_by_analogy": true}], "energy_above_that_mixture_meV_per_atom": 102}, "structure": {"cell": {"a": 3.884, "c": 19.39}, "sites": [["Sr", "1a", 0, 0, 0], ["Sr", "2g", 0, 0, 0.1997], ["Sr", "2g", 0, 0, 0.3986], ["Zn", "1d", 0.5, 0.5, 0.5], ["Ga", "2h", 0.5, 0.5, 0.101], ["Ga", "2h", 0.5, 0.5, 0.2986]], "relaxed_in": "r²SCAN", "before_relaxation": {"source": "a calculated one from the Alexandria database", "space_group": "P4/mmm", "cell": {"a": 3.924, "c": 19.311}, "sites": [["Sr", "1a", 0, 0, 0], ["Sr", "2g", 0, 0, 0.1996], ["Sr", "2g", 0, 0, 0.3979], ["Zn", "1d", 0.5, 0.5, 0.5], ["Ga", "2h", 0.5, 0.5, 0.1014], ["Ga", "2h", 0.5, 0.5, 0.2971]]}}, "notes_on_the_results": {"notes": ["No moments survive from a start with parallel spins."]}, "run_times": {"relaxation_and_ground_state": ["The learned potential PET-MAD, first guess at the structure, which DFT may not use (10 atoms): 12 s on 4 vCPUs (AMD EPYC).", "r²SCAN single point, 4 runs (10 atoms): from 11 s (128 k-points, light settings) to 22 s (324 k-points) on 4 vCPUs (AMD EPYC), summing to 70 s.", "r²SCAN relaxation, 2 runs (10 atoms, 4 steps): 11 s (128 k-points) and 12 s (324 k-points) on 16 vCPUs (AMD EPYC).", "r²SCAN single point with band energies (10 atoms, 144 k-points, bands at 111 k-points): 10 s on 16 vCPUs (AMD EPYC).", "Together these used 14 vCPU-minutes."]}}